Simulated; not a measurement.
{"subject": "A step of wet etching: the Si–O bond of Si(OH)₃–OHf(OH)₃, attacked in water by H₃O⁺ (hydrolysis), with 3 further water molecules", "context": "The cluster is a free molecule that stands for one site of a silicate of Hf, with no lattice to hold it. A metal starts with at most four neighbours here, fewer than it has in many solids, and so may react far more easily than its film. Its levels include its uptake of water, which is taken to be fast, so they aren't like for like with a nonmetal's. It can take up only the case's own few waters, which it shares with any second metal, so it may still have too few. The etchant is met in acid baths. Clusters and etchants are crossed systematically, so this needn't be a workable etch, and one step's rate isn't a film's etch rate.", "cluster_smiles": "[OH][Hf]([OH])([OH])[O:2][Si:1](O)(O)O", "etchant_smiles": "[OH3+:3]", "numbered_atoms": "1 is the centre, 2 leaves it, and 3 or an atom like it attacks. Protons on N, O, S and halogens are free to move, so the names are of the starting forms.", "total_charge": 1, "method": {"search": "A learned potential (OrbMol-v2), with a correction for the solvent that we fitted to DFT, searched at random for the complexes, intermediates and saddles, with protons passing directly or by way of the other molecules. It kept only paths on which the named etchant breaks the named bond, though a water may bind the centre too, and which leave the cluster's other bonds whole. So an attack by another of the molecules, on another bond or on a capping group may be faster. It also left out structures with a further bridge to a metal, which can be much lower. Most of that search ran on a quicker network that we taught to copy the potential, which then refined the lowest. A second search tried more of the waters on each metal, and other ways of sharing them and their protons, at the minima and saddles of the likelier paths, and a third did so again at those that then seemed to decide the barrier. DFT converged those that seemed clearly lower, and ωB97M-V chose among them. B3LYP-D4 binds each of a metal's ligands about 10 kJ/mol more weakly than ωB97M-V. That, and its liking for H₃O⁺, were then allowed for in choosing those forms, the paths and the side wells. All structures are closed shells, so no path by way of radicals, or of the solid's own electrons and holes, was searched.", "structures_and_vibrations": "B3LYP-D4 in PySCF, in a C-PCM continuum of water with SMD's radii (but at least 2 Å for metals), then converged the lowest candidates, followed each saddle downhill to both its ends by relaxations in short steps, and gave the vibrations, by differences of its forces. Its basis is def2-SVP on H to F, and def2-TZVP on heavier atoms without the main groups' f functions, with diffuse functions on N, chalcogens and halogens. Every structure, vibration and energy here is from DFT or beyond. ", "energies": "Final energies are single points by PySCF, in the def2-TZVPD basis with density fitting, in SMD's continuum of water at 25 °C, with SMD18's radii for Br and I and at least 2 Å for each metal. Elements past Kr have def2's scalar-relativistic core potentials, and there is no other relativity, no spin–orbit coupling and no counterpoise correction. The second continuum is C-PCM, with 1.2 times the van der Waals radii (1.32 Å for H, and at least 2.4 Å for metals) and no surface tensions. The values in a vacuum are on the same structures. There most ions with two or more negative charges don't bind their last electrons, which only the basis holds in. CCSD(T) is a composite estimate of its basis limit in a vacuum, with ωB97M-V's solvation energy added: Hartree–Fock in quadruple zeta, MP2's correlation extrapolated from triple and quadruple zeta (both by PySCF), and Psi4's DLPNO-CCSD(T) less its local MP2 in triple zeta, with its normal cut-offs, but for a tight one on pairs and looser ones on triples. The bases are jun-cc-pV(n+d)Z for H, B to F and Al to Cl, cc-pwCVnZ for the d block, and aug-cc-pwCVnZ less its highest diffuse shell for the heavier p block, with core potentials from Cu on. The d block's outer cores and the heavier p block's d shells are correlated, and other cores are frozen. On 14 small reactions of ours, the local approximation was 0.014 eV (0.6% of their mean size) from canonical CCSD(T) on average, and at most 0.04 eV (3%), and bound every complex a little too weakly.", "charges_and_bond_orders": "Charges, Wiberg's bond orders (both in intrinsic atomic orbitals) and frontier levels are ωB97M-V's in SMD. Atoms are numbered by their lines in that point's own structure, and angles are in degrees.", "free_energies": "A free energy adds to each method's energy the zero-point and thermal terms of a rigid rotor and harmonic oscillator, with Grimme's free-rotor entropy for soft modes, at 1 mol/L. Each state is the lowest arrangement that was found for it, with no symmetry number or entropy of conformers, so values are for one bond. Changes of conformer and of hydrogen bonds, the moves of protons away from an intermediate's centre or within the reactants' and products' complexes, and a metal's uptake of water are all taken to be fast.", "barriers_and_rates": "The barrier is the largest rise in free energy along the path, from the separate reactants, their complex, or any intermediate that is reached before that rise's top. B3LYP-D4, with estimated thermal terms, judges which minima off the path are so reached. But where such a minimum seemed deep enough to raise the barrier, and its way in lay within about 30 kJ/mol of that top, ωB97M-V at 25 °C settles it for all methods. Every method's barrier is along the path that is lowest by ωB97M-V, which needn't be its own lowest. Rates are Eyring's, with no tunnelling or recrossing. The continuum is that of pure water at 25 °C at every temperature, which is a rough stand-in for a hot or concentrated bath, and its own entropy is counted in the energy. Bringing molecules together costs a gas's entropy here, so a barrier from the separate reactants probably grows too fast with temperature, by roughly 15 kJ/mol in 100 K, and these rates give no reliable activation energy."}, "known_errors": "These calculations missed their check against measurements, in every method. On 31 measured rates of molecules in water, ωB97M-V's barriers are 13 kJ/mol (17%) off on average, which is over a hundredfold in rate. It orders 49 of 53 clearly different pairs of molecules' rates rightly, but its differences are about as far off as the measured ones are large. Against 19 etch rates of Si, Ge and their compounds, each taken as one site's barrier, it's 27 kJ/mol (30%) off, and orders only 16 of 21 clear pairs rightly, so it doesn't predict selectivities. Its 22 activation energies are 30 kJ/mol (51%) too low on average. No molecule tested an oxidation, fluoride's attack on Si, or any bond of Si or Ge but Si–O, and nothing tested HfO₂, ZrO₂, a low-k film or any III–V compound but AlN. For Si–O bonds, ωB97M-V's barriers are 13 kJ/mol (19%) too high on average for four methylsiloxanes with H₃O⁺ and OH⁻, but 30 (30%) too low against six etch rates of silica. Water's own path also runs in such a bath, so a barrier above water's doesn't mean that this etchant slows the step. In our own tests, three new searches in place of the one, with an earlier and less thorough way of following them up, moved 102 barriers by 4 kJ/mol (6%) on average, 13 of them by over 10, and by at most 26. Converging and vibrating the structures again in a triple-zeta basis on every atom moved 21 smaller cases' barriers by 1.2 kJ/mol (1.4%) on average, and by at most 4. The forces leave out the grid's response. Adding it, on a finer grid, moved 34 structures' free energies by 0.3 kJ/mol on average (0.4% of a typical barrier), and by at most 3.", "separate_reactants": {"about": "The zero of every level is the cluster alone at 1 mol/L, and the etchant together with its waters at 1 mol/L, each in the continuum. Its metal has taken up no more water there, so the other levels include any that it then binds.", "cluster": {"centre": "Si2", "centre's_charge": 1.95, "centre's_neighbours": [{"atoms": "Si2–O5", "group": "O(Hf), which leaves", "length_ang": 1.604, "bond_order": 0.79, "charge": -0.96, "hydrogen_bonds_accepted": 0}, {"atoms": "Si2–O1", "group": "OH", "length_ang": 1.641, "bond_order": 0.73, "charge": -0.93, "hydrogen_bonds_accepted": 0, "angle_from_the_leaving_atom": 114}, {"atoms": "Si2–O3", "group": "OH", "length_ang": 1.641, "bond_order": 0.73, "charge": -0.92, "hydrogen_bonds_accepted": 0, "angle_from_the_leaving_atom": 107}, {"atoms": "Si2–O4", "group": "OH", "length_ang": 1.645, "bond_order": 0.73, "charge": -0.92, "hydrogen_bonds_accepted": 0, "angle_from_the_leaving_atom": 112}], "highest_filled_eV": -11.06, "lowest_empty_eV": 0.476, "imaginary_modes_counted_as_real_per_cm": ["8i"]}, "etchant_with_its_waters": {"molecules": "H₃O⁺ + 3 H₂O", "highest_filled_eV": -12.24, "imaginary_modes_counted_as_real_per_cm": ["30i"]}}, "mechanism": "associative: the centre takes a new group, and the bond breaks afterwards", "lowest_path_found": [{"point": "the reactants' complex", "molecules": "HfSiH₁₁O₉⁺ + 2 H₂O", "free_energy_at_25_C_kJ_per_mol": {"ωB97M-V": -62.2, "PBE0-D3(BJ)": -46.0, "r²SCAN-D4": -56.3, "LC-ωPBE-D3(BJ)": -52.6, "ωB97M-V in C-PCM": -82.1}, "energy_without_thermal_terms_by_ωB97M-V_kJ_per_mol": -156.8, "centre": "Si6", "centre's_charge": 1.94, "centre's_neighbours": [{"atoms": "Si6–O5", "group": "O(Hf), which leaves", "length_ang": 1.606, "bond_order": 0.8, "charge": -0.94, "hydrogen_bonds_accepted": 0}, {"atoms": "Si6–O7", "group": "OH", "length_ang": 1.642, "bond_order": 0.74, "charge": -0.92, "hydrogen_bonds_accepted": 0, "angle_from_the_leaving_atom": 114}, {"atoms": "Si6–O8", "group": "OH", "length_ang": 1.635, "bond_order": 0.76, "charge": -0.94, "hydrogen_bonds_accepted": 0, "angle_from_the_leaving_atom": 112}, {"atoms": "Si6–O9", "group": "OH", "length_ang": 1.656, "bond_order": 0.69, "charge": -0.89, "hydrogen_bonds_accepted": 1, "angle_from_the_leaving_atom": 106}]}, {"point": "saddle 1", "what": "Between the two ends of its descents, Si6–O12 forms.", "unstable_mode_per_cm": "149i", "that_mode_mostly_changes": ["Si6–O12"], "free_energy_at_25_C_kJ_per_mol": {"ωB97M-V": 12.8, "PBE0-D3(BJ)": 30.1, "r²SCAN-D4": 16.2, "LC-ωPBE-D3(BJ)": 20.1, "ωB97M-V in C-PCM": -6.7}, "energy_without_thermal_terms_by_ωB97M-V_kJ_per_mol": -83.6, "centre": "Si6", "centre's_charge": 1.91, "centre's_neighbours": [{"atoms": "Si6–O5", "group": "OH(Hf), which leaves", "length_ang": 1.693, "bond_order": 0.62, "charge": -0.83, "hydrogen_bonds_accepted": 0}, {"atoms": "Si6–O7", "group": "OH", "length_ang": 1.68, "bond_order": 0.66, "charge": -0.89, "hydrogen_bonds_accepted": 1, "angle_from_the_leaving_atom": 94}, {"atoms": "Si6–O8", "group": "OH", "length_ang": 1.638, "bond_order": 0.78, "charge": -0.89, "hydrogen_bonds_accepted": 0, "angle_from_the_leaving_atom": 123}, {"atoms": "Si6–O9", "group": "OH", "length_ang": 1.656, "bond_order": 0.71, "charge": -0.88, "hydrogen_bonds_accepted": 1, "angle_from_the_leaving_atom": 111}, {"atoms": "Si6–O12", "group": "OH₂", "length_ang": 2.211, "bond_order": 0.25, "charge": -0.74, "hydrogen_bonds_accepted": 0, "angle_from_the_leaving_atom": 82}]}, {"point": "intermediate 1", "what": "an adduct", "molecules": "HfSiH₁₃O₁₀⁺ + H₂O", "free_energy_at_25_C_kJ_per_mol": {"ωB97M-V": 6.1, "PBE0-D3(BJ)": 20.5, "r²SCAN-D4": 6.8, "LC-ωPBE-D3(BJ)": 9.9, "ωB97M-V in C-PCM": -17.0}, "energy_without_thermal_terms_by_ωB97M-V_kJ_per_mol": -89.1, "centre": "Si6", "centre's_charge": 1.89, "centre's_neighbours": [{"atoms": "Si6–O5", "group": "OH(Hf), which leaves", "length_ang": 1.712, "bond_order": 0.6, "charge": -0.83, "hydrogen_bonds_accepted": 0}, {"atoms": "Si6–O7", "group": "OH", "length_ang": 1.679, "bond_order": 0.68, "charge": -0.88, "hydrogen_bonds_accepted": 1, "angle_from_the_leaving_atom": 112}, {"atoms": "Si6–O8", "group": "OH", "length_ang": 1.715, "bond_order": 0.62, "charge": -0.9, "hydrogen_bonds_accepted": 1, "angle_from_the_leaving_atom": 91}, {"atoms": "Si6–O9", "group": "OH", "length_ang": 1.653, "bond_order": 0.76, "charge": -0.9, "hydrogen_bonds_accepted": 0, "angle_from_the_leaving_atom": 125}, {"atoms": "Si6–O12", "group": "OH₂", "length_ang": 1.929, "bond_order": 0.39, "charge": -0.72, "hydrogen_bonds_accepted": 0, "angle_from_the_leaving_atom": 83}]}, {"point": "saddle 2", "what": "Between the two ends of its descents, H24 moves from O7 to O11.", "unstable_mode_per_cm": "580i", "that_mode_mostly_changes": ["O11–H24", "O7–H24"], "free_energy_at_25_C_kJ_per_mol": {"ωB97M-V": 6.7, "PBE0-D3(BJ)": 18.5, "r²SCAN-D4": 3.3, "LC-ωPBE-D3(BJ)": 7.9, "ωB97M-V in C-PCM": -13.8}, "energy_without_thermal_terms_by_ωB97M-V_kJ_per_mol": -86.7, "centre": "Si6", "centre's_charge": 1.88, "centre's_neighbours": [{"atoms": "Si6–O5", "group": "OH(Hf), which leaves", "length_ang": 1.727, "bond_order": 0.58, "charge": -0.83, "hydrogen_bonds_accepted": 0}, {"atoms": "Si6–O7", "group": "OH₂", "length_ang": 1.842, "bond_order": 0.46, "charge": -0.78, "hydrogen_bonds_accepted": 0, "angle_from_the_leaving_atom": 84}, {"atoms": "Si6–O8", "group": "OH", "length_ang": 1.663, "bond_order": 0.75, "charge": -0.9, "hydrogen_bonds_accepted": 0, "angle_from_the_leaving_atom": 126}, {"atoms": "Si6–O9", "group": "OH", "length_ang": 1.733, "bond_order": 0.6, "charge": -0.9, "hydrogen_bonds_accepted": 1, "angle_from_the_leaving_atom": 89}, {"atoms": "Si6–O12", "group": "OH", "length_ang": 1.688, "bond_order": 0.66, "charge": -0.89, "hydrogen_bonds_accepted": 1, "angle_from_the_leaving_atom": 112}], "other_changing_bonds": [{"atoms": "O7–H24", "length_ang": 1.186, "bond_order": 0.43}, {"atoms": "O11–H24", "length_ang": 1.224, "bond_order": 0.4}]}, {"point": "intermediate 2", "what": "an adduct", "molecules": "HfSiH₁₃O₁₀⁺ + H₂O", "free_energy_at_25_C_kJ_per_mol": {"ωB97M-V": -8.8, "PBE0-D3(BJ)": 9.2, "r²SCAN-D4": -4.5, "LC-ωPBE-D3(BJ)": -4.0, "ωB97M-V in C-PCM": -28.6}, "energy_without_thermal_terms_by_ωB97M-V_kJ_per_mol": -109.1, "centre": "Si6", "centre's_charge": 1.88, "centre's_neighbours": [{"atoms": "Si6–O5", "group": "OH(Hf), which leaves", "length_ang": 1.852, "bond_order": 0.44, "charge": -0.82, "hydrogen_bonds_accepted": 0}, {"atoms": "Si6–O7", "group": "OH", "length_ang": 1.728, "bond_order": 0.63, "charge": -0.95, "hydrogen_bonds_accepted": 0, "angle_from_the_leaving_atom": 177}, {"atoms": "Si6–O8", "group": "OH", "length_ang": 1.69, "bond_order": 0.65, "charge": -0.86, "hydrogen_bonds_accepted": 1, "angle_from_the_leaving_atom": 86}, {"atoms": "Si6–O9", "group": "OH", "length_ang": 1.708, "bond_order": 0.62, "charge": -0.85, "hydrogen_bonds_accepted": 2, "angle_from_the_leaving_atom": 86}, {"atoms": "Si6–O10", "group": "OH", "length_ang": 1.675, "bond_order": 0.71, "charge": -0.92, "hydrogen_bonds_accepted": 0, "angle_from_the_leaving_atom": 86}]}, {"point": "saddle 3", "what": "Between the two ends of its descents, Si6–O5 breaks.", "unstable_mode_per_cm": "160i", "that_mode_mostly_changes": ["O5–Si6"], "free_energy_at_25_C_kJ_per_mol": {"ωB97M-V": 1.3, "PBE0-D3(BJ)": 24.4, "r²SCAN-D4": 9.9, "LC-ωPBE-D3(BJ)": 11.6, "ωB97M-V in C-PCM": -14.0}, "energy_without_thermal_terms_by_ωB97M-V_kJ_per_mol": -90.0, "centre": "Si6", "centre's_charge": 1.9, "centre's_neighbours": [{"atoms": "Si6–O5", "group": "OH(Hf), which leaves", "length_ang": 2.289, "bond_order": 0.21, "charge": -0.81, "hydrogen_bonds_accepted": 0}, {"atoms": "Si6–O7", "group": "OH", "length_ang": 1.652, "bond_order": 0.73, "charge": -0.92, "hydrogen_bonds_accepted": 0, "angle_from_the_leaving_atom": 78}, {"atoms": "Si6–O8", "group": "OH", "length_ang": 1.679, "bond_order": 0.68, "charge": -0.94, "hydrogen_bonds_accepted": 0, "angle_from_the_leaving_atom": 176}, {"atoms": "Si6–O9", "group": "OH", "length_ang": 1.637, "bond_order": 0.77, "charge": -0.92, "hydrogen_bonds_accepted": 0, "angle_from_the_leaving_atom": 83}, {"atoms": "Si6–O10", "group": "OH", "length_ang": 1.687, "bond_order": 0.64, "charge": -0.85, "hydrogen_bonds_accepted": 2, "angle_from_the_leaving_atom": 79}]}, {"point": "the products' complex", "molecules": "HfH₉O₆⁺ + SiH₄O₄ + H₂O", "free_energy_at_25_C_kJ_per_mol": {"ωB97M-V": -42.4, "PBE0-D3(BJ)": -27.6, "r²SCAN-D4": -37.6, "LC-ωPBE-D3(BJ)": -34.8, "ωB97M-V in C-PCM": -59.3}, "energy_without_thermal_terms_by_ωB97M-V_kJ_per_mol": -126.6, "centre": "Si6", "centre's_charge": 1.95, "centre's_neighbours": [{"atoms": "Si6–O5", "group": "OH₂(Hf), which leaves", "length_ang": 3.693, "bond_order": 0, "charge": -0.71, "hydrogen_bonds_accepted": 0}, {"atoms": "Si6–O7", "group": "OH", "length_ang": 1.664, "bond_order": 0.68, "charge": -0.89, "hydrogen_bonds_accepted": 1}, {"atoms": "Si6–O8", "group": "OH", "length_ang": 1.626, "bond_order": 0.78, "charge": -0.95, "hydrogen_bonds_accepted": 0}, {"atoms": "Si6–O9", "group": "OH", "length_ang": 1.625, "bond_order": 0.77, "charge": -0.95, "hydrogen_bonds_accepted": 0}, {"atoms": "Si6–O10", "group": "OH", "length_ang": 1.632, "bond_order": 0.76, "charge": -0.91, "hydrogen_bonds_accepted": 0}]}], "barrier": {"at_25_C_kJ_per_mol": {"ωB97M-V": 75.0, "PBE0-D3(BJ)": 76.1, "r²SCAN-D4": 72.5, "LC-ωPBE-D3(BJ)": 72.8, "ωB97M-V in C-PCM": 75.4}, "range_over_the_methods_kJ_per_mol": 3.6, "that_range_as_percent_of_ωB97M-V's_barrier": 5, "by_ωB97M-V_it_runs": "from the reactants' complex to saddle 1", "its_parts_by_ωB97M-V_kJ_per_mol": {"energy_in_a_vacuum": 70.9, "the_continuum": 2.2, "zero_point_energy": -1.7, "thermal_enthalpy": -3.3, "minus_T_times_entropy": 6.9}, "the_same_rise_by_the_structures'_B3LYP-D4_kJ_per_mol": 87.4}, "rates": [{"celsius": 25, "barrier_by_ωB97M-V_kJ_per_mol": 75.0, "log10_of_the_rate_per_second_with_1_mol_per_L_of_etchant": {"ωB97M-V": -0.3, "PBE0-D3(BJ)": -0.5, "r²SCAN-D4": 0.1, "LC-ωPBE-D3(BJ)": 0.0, "ωB97M-V in C-PCM": -0.4}}, {"celsius": 80, "barrier_by_ωB97M-V_kJ_per_mol": 76.2, "log10_of_the_rate_per_second_with_1_mol_per_L_of_etchant": {"ωB97M-V": 1.6, "PBE0-D3(BJ)": 1.4, "r²SCAN-D4": 2.0, "LC-ωPBE-D3(BJ)": 1.9, "ωB97M-V in C-PCM": 1.5}}, {"celsius": 160, "barrier_by_ωB97M-V_kJ_per_mol": 78.0, "log10_of_the_rate_per_second_with_1_mol_per_L_of_etchant": {"ωB97M-V": 3.6, "PBE0-D3(BJ)": 3.4, "r²SCAN-D4": 3.8, "LC-ωPBE-D3(BJ)": 3.8, "ωB97M-V in C-PCM": 3.5}}], "net_reaction": {"about": "That bond's reaction with the neutral reagent, between separate molecules in the continuum with no explicit water, each at 1 mol/L but for water, which is pure. Against eight measured equilibria, ωB97M-V's net reactions are 28 kJ/mol (109%) too favourable for the four in which HF replaces a borate's OH, and 6 (47%) off on average for the rest.", "smiles": "O + O[Si](O)(O)[O][Hf]([OH])([OH])[OH] >> O[Si](O)(O)O + [OH][Hf]([OH])([OH])[OH]", "free_energy_at_25_C_kJ_per_mol": {"ωB97M-V": 15.2, "PBE0-D3(BJ)": 15.4, "r²SCAN-D4": 13.2, "LC-ωPBE-D3(BJ)": 17.0, "CCSD(T)": 17.6, "ωB97M-V in C-PCM": 15.5}, "energy_without_thermal_terms_by_ωB97M-V_kJ_per_mol": 33.4}, "other_saddles_or_held_points": {"about": "These are the structures' own B3LYP-D4 energies, with no thermal terms, above the reactants' complex. None is on the paths above.", "list": [{"between": ["the reactants' complex", "intermediate 2"], "is_a_saddle": true, "energy_kJ_per_mol": 107.3, "changing_bonds_ang": ["Si–O 1.84", "O–H 1.13", "O–H 1.05", "O–H 1.31", "O–H 1.47"]}]}, "starts_in_the_search": 10466, "series": ["Si(OH)₃ bound to a metal through O, in which what changes is the group that leaves", "Si(OH)₃–OHf(OH)₃ with each etchant"], "structures_ang": {"the separate cluster": ["O -0.300 -2.809 -0.740", "Si 0.590 -1.443 -0.924", "O 2.112 -1.805 -0.427", "O 0.526 -1.087 -2.529", "O 0.088 -0.215 -0.023", "Hf -0.553 1.296 1.098", "O 0.951 2.336 1.858", "O -1.568 0.622 2.669", "O -1.733 2.408 -0.042", "H -1.202 -2.825 -1.094", "H 2.586 -2.518 -0.880", "H 0.866 -0.228 -2.821", "H 1.786 2.543 1.414", "H -2.503 0.371 2.677", "H -1.649 3.352 -0.239"], "the reactants' complex": ["O 0.357 0.068 -1.579", "Hf -0.956 -1.097 -0.115", "O -2.398 -2.061 0.765", "O 0.488 -2.507 -0.228", "O -0.136 -0.043 1.381", "Si 0.966 0.892 2.082", "O 0.798 1.015 3.711", "O 2.488 0.376 1.783", "O 0.703 2.425 1.513", "O 2.669 -0.969 -0.580", "O -1.820 -1.746 -2.119", "O -0.457 2.583 -0.947", "O -2.297 0.714 -0.483", "H 1.312 -0.119 -1.414", "H -3.180 -2.522 1.081", "H 0.366 -3.425 -0.508", "H 1.070 0.263 4.259", "H 2.647 -0.102 0.930", "H 1.274 3.142 1.828", "H 2.046 -1.733 -0.459", "H -0.019 2.701 -0.069", "H 3.477 -1.322 -0.982", "H -2.769 -1.947 -2.182", "H -1.583 -1.262 -2.927", "H 0.231 1.047 -1.529", "H -0.494 3.454 -1.370", "H -2.997 0.634 -1.151", "H -1.785 1.542 -0.693"], "saddle 1": ["O 0.150 1.653 1.065", "Hf -0.818 -0.329 1.704", "O -1.242 0.246 3.500", "O -1.259 -2.267 1.854", "O -0.085 -0.894 -0.522", "Si 0.119 -0.008 -1.950", "O 1.797 -0.088 -1.915", "O -0.113 -0.662 -3.434", "O -0.092 1.612 -1.678", "O 3.162 0.117 0.425", "O 1.350 -0.708 2.092", "O -2.091 0.004 -1.876", "O -2.432 0.361 0.664", "H 1.060 1.839 1.350", "H -1.448 0.571 4.381", "H -1.184 -2.933 1.157", "H 2.273 0.162 -2.720", "H -1.001 -0.663 -3.817", "H -0.971 1.980 -1.854", "H 2.718 0.104 -0.461", "H -2.508 -0.839 -2.118", "H 0.639 -1.530 -0.385", "H 2.075 -0.382 1.460", "H 1.611 -1.585 2.414", "H 0.116 1.854 0.098", "H -2.349 0.159 -0.910", "H -2.885 1.185 0.897", "H 3.408 1.042 0.578"], "intermediate 1": ["O -0.919 -1.428 0.969", "Hf -0.974 -1.126 -1.304", "O -1.930 -2.777 -1.627", "O -0.546 -0.617 -3.181", "O 0.217 0.798 -0.675", "Si 0.366 1.753 0.738", "O -0.051 0.894 2.119", "O 2.056 1.467 0.790", "O 0.525 3.398 0.754", "O 2.757 -1.139 0.706", "O 1.025 -2.061 -0.996", "O -1.530 2.006 0.494", "O -2.522 0.164 -0.872", "H -0.408 -2.185 1.297", "H -2.407 -3.607 -1.711", "H -0.091 0.178 -3.492", "H 0.711 0.631 2.659", "H 2.602 2.135 1.228", "H -0.289 3.917 0.675", "H 2.644 -1.521 1.590", "H -2.036 1.267 -0.052", "H 1.078 0.719 -1.121", "H 1.694 -1.712 -0.315", "H 1.525 -2.317 -1.788", "H -0.666 -0.656 1.537", "H -2.037 2.168 1.306", "H -3.364 -0.180 -0.540", "H 2.571 -0.170 0.811"], "saddle 2": ["O -0.346 1.592 1.045", "Hf 0.232 -0.453 1.898", "O 0.100 0.156 3.726", "O 0.543 -2.389 2.219", "O 0.410 -0.910 -0.374", "Si 0.716 0.028 -1.792", "O 2.298 0.447 -0.948", "O 1.551 -0.486 -3.135", "O -0.796 -0.520 -2.437", "O -2.913 -0.139 -0.820", "O 2.184 0.190 1.437", "O 0.254 1.640 -1.605", "O -1.915 -0.744 1.485", "H -0.161 1.780 0.087", "H 0.052 0.543 4.605", "H 0.664 -3.083 1.557", "H 2.710 1.282 -1.222", "H 2.513 -0.381 -3.095", "H -0.880 -0.508 -3.401", "H -2.187 -0.244 -1.492", "H -0.582 1.857 -2.048", "H -0.269 -1.580 -0.562", "H 2.571 0.926 1.935", "H 2.323 0.368 0.234", "H -1.250 1.902 1.219", "H -3.177 0.793 -0.865", "H -2.320 -0.491 0.582", "H -2.326 -1.577 1.767"], "intermediate 2": ["O -3.345 0.292 -0.497", "Hf -1.559 1.046 -0.490", "O 0.562 1.786 -0.206", "O -1.592 1.375 1.684", "O -0.477 -0.810 -0.069", "Si 1.156 -1.641 -0.336", "O 2.678 -2.382 -0.679", "O 0.923 -1.305 -1.975", "O 1.810 -0.390 0.625", "O 0.468 -2.959 0.437", "O -1.947 2.895 -1.101", "O 0.421 0.309 2.920", "O -0.908 0.424 -2.498", "H -4.208 -0.117 -0.382", "H 0.734 2.639 0.220", "H -2.413 1.171 2.161", "H 3.147 -2.769 0.074", "H 1.667 -1.540 -2.549", "H 2.778 -0.404 0.685", "H 1.183 1.112 0.184", "H -1.057 -1.409 0.428", "H 0.952 0.932 3.440", "H -1.357 3.626 -1.329", "H 1.029 -3.747 0.464", "H 0.998 0.032 2.168", "H -0.817 0.989 2.222", "H -0.159 -0.258 -2.453", "H -0.668 1.102 -3.149"], "saddle 3": ["O -1.839 1.373 1.225", "Hf -1.676 -0.215 -0.006", "O -3.187 0.625 -1.487", "O -1.136 -1.579 -1.732", "O 0.092 -0.739 0.877", "Si 1.931 0.476 1.495", "O 2.263 -1.004 2.151", "O 3.342 1.259 1.959", "O 0.813 1.481 2.144", "O 2.052 0.549 -0.186", "O -2.921 -1.498 0.738", "O 1.491 -1.653 -1.880", "O -0.318 1.108 -1.282", "H -2.468 1.432 1.959", "H -3.075 0.438 -2.435", "H -1.493 -2.481 -1.712", "H 3.103 -1.033 2.634", "H 3.330 2.226 1.926", "H -0.137 1.410 1.895", "H -3.430 1.564 -1.420", "H 0.381 -1.663 0.857", "H 1.756 -0.912 -1.291", "H -3.545 -2.171 1.025", "H 2.847 1.010 -0.497", "H 1.873 -1.440 -2.746", "H -0.139 -1.656 -1.868", "H -0.536 2.049 -1.363", "H 0.627 1.043 -0.982"], "the products' complex": ["O 1.264 3.184 -0.069", "Hf 0.709 1.317 -0.063", "O 1.971 1.036 1.818", "O 2.727 0.795 -1.067", "O 0.701 -0.925 0.076", "Si -2.845 -1.070 -0.947", "O -1.568 -2.129 -0.815", "O -2.579 -0.022 -2.163", "O -2.961 -0.377 0.518", "O -4.235 -1.830 -1.339", "O -1.006 1.362 1.006", "O 1.768 -1.574 2.490", "O -0.202 1.142 -1.870", "H 1.756 4.000 0.060", "H 2.869 1.404 1.826", "H 2.810 -0.071 -1.501", "H -1.343 -2.668 -1.590", "H -1.699 0.454 -2.122", "H -2.246 0.279 0.764", "H 2.023 0.124 2.205", "H 1.191 -1.813 3.234", "H 1.017 -1.343 0.913", "H -1.351 2.165 1.424", "H -4.605 -2.484 -0.727", "H -0.100 -1.422 -0.236", "H 3.114 1.445 -1.677", "H 0.281 1.180 -2.708", "H 2.539 -2.160 2.560"]}, "run_times": ["search by a learned potential (OrbMol-v2) plus a model of solvation (28 atoms): 965 s on 32 vCPUs (AMD EPYC).", "convergence of saddles, with the descents to their ends, by B3LYP-D4 in C-PCM water, in PySCF, 5 runs (28 atoms): 272 to 988 s each on 16 vCPUs (AMD EPYC).", "relaxation of the lowest candidates by B3LYP-D4 in C-PCM water, in PySCF, 4 runs (28 atoms): 498 to 848 s each on 16 vCPUs (AMD EPYC, Intel Xeon).", "search by a learned potential (OrbMol-v2) plus a model of solvation, 5 runs (13 to 28 atoms): 116 to 1,461 s each on 16 vCPUs (AMD EPYC, Intel Xeon).", "vibrations by B3LYP-D4 in C-PCM water, in PySCF, 7 runs (28 atoms): 655 to 938 s each on 32 vCPUs (AMD EPYC, Intel Xeon).", "def2-TZVPD single points in PySCF, in four functionals in SMD water, and in ωB97M-V also in C-PCM and a vacuum, 8 runs (28 atoms): 713 to 915 s each on 8 vCPUs (AMD EPYC, Intel Xeon).", "relaxation of the lowest candidates by B3LYP-D4 in C-PCM water, in PySCF (15 atoms): 341 s on 8 vCPUs (AMD EPYC).", "vibrations by B3LYP-D4 in C-PCM water, in PySCF (15 atoms): 235 s on 16 vCPUs (AMD EPYC).", "relaxation of the lowest candidates by B3LYP-D4 in C-PCM water, in PySCF, 4 runs (3 to 13 atoms): 17 to 189 s each on 4 vCPUs (AMD EPYC).", "vibrations by B3LYP-D4 in C-PCM water, in PySCF, 4 runs (3 to 13 atoms): 7 to 174 s each on 4 vCPUs (AMD EPYC, Intel Xeon).", "search by a learned potential (OrbMol-v2) plus a model of solvation, 3 runs (3 to 9 atoms): 10 to 290 s each on 4 vCPUs (AMD EPYC).", "def2-TZVPD single points in PySCF, in four functionals in SMD water, and in ωB97M-V also in C-PCM and a vacuum, 5 runs (3 to 15 atoms): 18 to 438 s each on 4 vCPUs (AMD EPYC, Intel Xeon)."]}